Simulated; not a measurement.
{"material": "amorphous SiO₂/largely crystalline HfO₂ with an oxide layer of 75% Ga and 25% Nd", "family": "dipole layers between amorphous silica and largely crystalline hafnia", "design": {"dopant": "Ga", "codopant": "Nd", "share": 25}, "added_cations_1e14_per_cm2": {"Ga": 5.44, "Nd": 1.81}, "method": "Learned potentials made this structure. NEP89 quenched the two films, and PET-MAD relaxed them, and then, with every mass set to 25 u, melted the middle of the stack at 5000 K, held it at 3200 K for 4.5 ps, cooled it to 1400 K in 9 ps and then to 100 K, and relaxed it. r²SCAN in our DFT code at 500 eV (PAW, Γ point, dipole correction) then relaxed it for up to 12 steps, towards 0.12 eV/Å. Atoms tagged 0 stayed where the potentials put them, and those tagged 2 moved as one body. The undoped stacks' and crystalline oxides' values were calculated beforehand in our DFT code, with the same PAW files. A threshold shift is the vacuum step of a blank, which is the same stack with a layer of HfO₂, less this stack's. The learned potential is poor for open 4f shells, so it melted La in place of Nd, and only the DFT relaxation tells the two apart. There Nd is trivalent, with its 4f electrons held in the core, so their levels are left out of the gap.", "check_against_measurements": "This method missed its check: for six elements, differences between mean shifts were 0.32 V off, where 0.25 was allowed and predicting no change gives 0.44. That supports a large change's direction, and not its size. The other quantities are unchecked. No measured shift was compared for Ga. No measured shift was compared for Nd.", "limits": "There is no silicon channel, gate metal or fixed charge, and the layer was put at the interface by hand. The potentials have no explicit long-range electrostatics. PET-MAD's energies favour large dipoles more than r²SCAN's do, so it probably exaggerates differences between layers. The slab's free faces can set its gap. The melt's height is fixed by an assumed volume for each oxide, which the added thickness mostly repeats.", "note": "This is one small glass. Its step scatters from glass to glass by 0.6 to 1.2 V, depending on the layer, so only the mean of many is a prediction. A state's shares are as our DFT code divides it among the atoms, and another division would give other shares.", "caution": "Some of these results are doubtful; see the notes after them.", "zero_of_the_shifts": "The blank only adds HfO₂ to HfO₂, which should shift nothing, yet its vacuum step lies 0.26 ± 0.05 V from that of the stack with no layer, for an unknown cause. So the zero of these shifts is unsure by about that much, and those from the blank were mostly more negative than the measured ones. This layer's mean shift is negative from the blank and positive from the stack with no layer, so the calculation doesn't show which way it moves a threshold.", "threshold_shift_of_all_cells_V": {"mean": -0.177, "standard_error": 0.075, "cells": 128, "mean_from_the_stack_with_no_layer": 0.088}, "r2SCAN": {"vacuum_step_hafnia_less_silica_eV": -1.695, "slab_gap_eV": 3.603, "highest_filled_state_shares": {"Si": 0.0, "O": 0.94, "Hf": 0.06, "Ga": 0.0, "Nd": 0.0}, "lowest_empty_state_shares": {"Si": 0.03, "O": 0.55, "Hf": 0.05, "Ga": 0.33, "Nd": 0.04}, "threshold_shift_V": 0.428, "largest_force_left_eV_per_angstrom": 0.117, "dopants": {"Ga": {"effective_coordination_number": 3.88, "oxygen_bond_angstrom": 1.85, "share_of_its_oxygens_on_Si": 0.5, "share_of_its_oxygens_on_Hf": 0.44}, "Nd": {"effective_coordination_number": 6.13, "oxygen_bond_angstrom": 2.426, "share_of_its_oxygens_on_Si": 0.38, "share_of_its_oxygens_on_Hf": 0.54}}, "Si_O_Si_bridges": 42, "oxygens_on_one_Si": 12, "O_O_bonds": 0}, "structure_from_the_learned_potentials": {"cell_angstrom": [10.5, 10.5, 29.0], "elements": "Si O Si O O O O O O Si O O Si O O O Si O O O Si O O O Si O O O O O Si O Si Si Si Si Si Si O O O O O Si Si O O O Si O O Si O Si Si O O Si O Si O O O O Si O O O O O Si O O O O Hf O O O O Hf O O Hf O Hf Hf O O O O O Hf O Hf O Hf O Hf Hf Hf O Hf O Hf O Hf O Hf O O Hf O O Hf O Hf O O O O O O Hf Hf Hf Hf O O O O Hf O O O O O O O O O Hf O O O O Ga Ga Ga O Nd O Nd O O O Ga O O Ga O O Ga O", "tags": "11010110011110111000000011111010111100011100100100101001100110111001000112222112122212121111211211121212221122211211221112111221122222221111221211111111111111111111", "positions_angstrom": [[1.887, 4.858, 13.308], [1.398, 4.427, 11.866], [9.562, 9.841, 6.591], [1.718, 8.99, 16.888], [8.583, 8.67, 5.983], [6.932, 7.38, 10.829], [1.916, 1.812, 12.308], [3.155, 3.699, 8.146], [9.185, 4.072, 5.887], [4.918, 4.415, 10.825], [2.73, 6.261, 13.276], [8.952, 9.583, 13.979], [7.445, 8.51, 9.786], [2.905, 9.26, 7.879], [3.727, 0.458, 9.689], [5.81, 3.593, 9.769], [2.758, 9.617, 9.46], [1.441, 1.63, 7.582], [7.373, 2.01, 6.066], [2.531, 6.176, 7.596], [7.741, 3.559, 6.517], [5.068, 5.57, 7.876], [2.299, 7.861, 5.656], [6.284, 1.317, 8.337], [10.385, 8.853, 13.836], [1.267, 2.813, 9.858], [9.034, 8.773, 10.081], [5.877, 5.272, 11.845], [3.821, 8.737, 10.406], [8.574, 0.166, 7.608], [4.834, 10.063, 10.563], [7.752, 3.458, 8.173], [3.923, 7.124, 13.93], [6.894, 2.577, 9.203], [6.369, 6.765, 12.202], [8.833, 1.665, 11.582], [7.122, 0.737, 7.081], [2.515, 6.272, 5.979], [0.587, 4.054, 7.602], [3.315, 8.394, 14.707], [9.938, 2.827, 11.844], [3.837, 5.379, 10.035], [2.121, 0.061, 5.678], [1.067, 1.28, 6.013], [2.302, 9.401, 15.46], [4.037, 5.784, 5.502], [10.129, 0.573, 5.679], [1.205, 9.542, 9.976], [3.575, 5.255, 8.431], [0.416, 9.106, 7.103], [7.492, 6.929, 13.38], [7.108, 8.424, 6.682], [2.895, 3.77, 14.037], [5.492, 5.781, 6.316], [1.964, 9.177, 6.553], [6.366, 9.721, 10.062], [5.066, 7.539, 12.872], [1.657, 3.068, 8.318], [7.347, 8.009, 8.242], [1.029, 2.88, 11.454], [1.11, 9.788, 14.441], [6.373, 9.893, 6.523], [4.5, 6.214, 15.182], [4.176, 3.307, 11.638], [10.318, 9.44, 10.864], [0.985, 2.749, 5.304], [1.237, 5.369, 5.431], [7.878, 2.013, 10.33], [6.233, 7.219, 6.05], [6.572, 4.59, 5.99], [0.334, 4.105, 6.001], [9.346, 6.629, 17.839], [6.805, 4.632, 15.445], [2.304, 8.162, 21.876], [0.541, 3.228, 23.691], [4.053, 7.048, 22.162], [5.799, 5.642, 21.677], [0.549, 1.496, 20.002], [4.013, 1.485, 20.133], [7.557, 0.422, 23.627], [5.706, 10.433, 19.608], [4.049, 3.232, 23.689], [0.548, 0.42, 23.633], [4.047, 1.797, 22.164], [0.732, 5.017, 14.444], [0.553, 7.045, 22.169], [9.294, 5.37, 19.512], [7.545, 3.231, 23.687], [5.1, 1.95, 14.095], [2.375, 1.385, 18.071], [7.492, 9.437, 19.709], [3.344, 0.222, 15.682], [9.295, 4.381, 23.264], [9.32, 1.462, 18.078], [5.773, 5.411, 19.581], [2.291, 0.385, 21.679], [9.304, 0.069, 19.504], [1.904, 6.47, 17.837], [7.602, 2.746, 18.278], [2.295, 4.38, 23.264], [2.379, 0.088, 19.648], [5.797, 2.913, 21.869], [0.504, 7.96, 18.187], [4.045, 5.672, 23.63], [0.543, 1.795, 22.162], [4.059, 8.48, 23.691], [7.603, 8.001, 18.193], [0.53, 6.827, 19.993], [5.798, 4.382, 23.258], [7.553, 8.481, 23.688], [5.804, 8.165, 21.867], [5.577, 0.296, 16.256], [9.254, 3.954, 17.805], [9.296, 5.641, 21.683], [2.357, 5.515, 19.613], [9.286, 9.148, 17.958], [9.306, 9.633, 23.26], [9.306, 8.163, 21.875], [7.603, 4.243, 19.739], [4.107, 4.234, 19.976], [7.495, 1.501, 19.906], [0.558, 8.478, 23.696], [6.022, 6.531, 17.877], [4.09, 2.811, 18.588], [0.469, 2.764, 18.332], [7.548, 1.797, 22.158], [5.806, 9.63, 23.259], [7.585, 6.804, 19.934], [3.982, 9.477, 19.477], [5.8, 0.388, 21.677], [7.544, 5.674, 23.636], [7.553, 7.048, 22.163], [4.05, 0.422, 23.632], [2.294, 2.909, 21.879], [9.302, 0.388, 21.672], [2.289, 5.637, 21.681], [0.698, 9.47, 19.546], [6.187, 9.409, 17.468], [4.044, 6.678, 20.025], [6.868, 1.881, 16.24], [0.547, 5.67, 23.641], [2.304, 9.631, 23.264], [5.801, 3.834, 18.097], [9.295, 2.915, 21.87], [10.275, 7.496, 14.721], [4.048, 2.919, 16.368], [3.553, 2.345, 12.96], [6.084, 6.202, 16.088], [6.271, 0.744, 13.172], [7.474, 7.478, 15.962], [2.475, 4.982, 16.145], [0.479, 4.266, 19.725], [9.188, 5.65, 15.298], [4.969, 0.275, 12.008], [0.174, 8.626, 12.232], [5.384, 1.217, 18.102], [5.745, 3.146, 15.444], [2.394, 3.944, 18.211], [1.036, 2.808, 16.291], [2.505, 1.788, 16.215], [9.784, 0.405, 11.234], [7.85, 1.482, 12.842], [7.578, 8.526, 14.417], [6.292, 9.902, 14.534]]}, "structure_after_r2SCAN": {"cell_angstrom": [10.5, 10.5, 29.0], "elements": "Si O Si O O O O O O Si O O Si O O O Si O O O Si O O O Si O O O O O Si O Si Si Si Si Si Si O O O O O Si Si O O O Si O O Si O Si Si O O Si O Si O O O O Si O O O O O Si O O O O Hf O O O O Hf O O Hf O Hf Hf O O O O O Hf O Hf O Hf O Hf Hf Hf O Hf O Hf O Hf O Hf O O Hf O O Hf O Hf O O O O O O Hf Hf Hf Hf O O O O Hf O O O O O O O O O Hf O O O O Ga Ga Ga O Nd O Nd O O O Ga O O Ga O O Ga O", "tags": "11010110011110111000000011111010111100011100100100101001100110111001000112222112122212121111211211121212221122211211221112111221122222221111221211111111111111111111", "positions_angstrom": [[1.688, 5.053, 13.174], [1.238, 4.543, 11.742], [9.562, 9.841, 6.591], [1.604, 9.097, 16.873], [8.583, 8.67, 5.983], [6.802, 7.323, 10.798], [1.775, 1.949, 12.371], [3.155, 3.699, 8.146], [9.185, 4.072, 5.887], [4.882, 4.382, 10.806], [2.477, 6.489, 13.137], [8.81, 9.602, 13.907], [7.369, 8.474, 9.795], [2.905, 9.26, 7.879], [3.64, 0.422, 9.717], [5.866, 3.649, 9.771], [2.686, 9.579, 9.468], [1.441, 1.63, 7.582], [7.373, 2.01, 6.066], [2.531, 6.176, 7.596], [7.741, 3.559, 6.517], [5.068, 5.57, 7.876], [2.299, 7.861, 5.656], [6.284, 1.317, 8.337], [10.245, 8.871, 13.86], [1.243, 2.809, 9.848], [8.94, 8.75, 10.154], [5.75, 5.23, 11.916], [3.751, 8.684, 10.392], [8.574, 0.166, 7.608], [4.761, 10.011, 10.553], [7.752, 3.458, 8.173], [3.736, 7.185, 13.858], [6.889, 2.577, 9.194], [6.256, 6.737, 12.192], [8.774, 1.647, 11.576], [7.122, 0.737, 7.081], [2.515, 6.272, 5.979], [0.587, 4.054, 7.602], [3.217, 8.472, 14.683], [9.833, 2.857, 11.765], [3.82, 5.379, 10.035], [2.121, 0.061, 5.678], [1.067, 1.28, 6.013], [2.166, 9.454, 15.414], [4.037, 5.784, 5.502], [10.129, 0.573, 5.679], [1.132, 9.49, 9.996], [3.575, 5.255, 8.431], [0.416, 9.106, 7.103], [7.41, 6.927, 13.339], [7.108, 8.424, 6.682], [2.803, 4.04, 13.853], [5.492, 5.781, 6.316], [1.964, 9.177, 6.553], [6.284, 9.68, 10.023], [4.968, 7.534, 12.876], [1.657, 3.068, 8.318], [7.347, 8.009, 8.242], [0.922, 2.956, 11.42], [0.961, 9.843, 14.419], [6.373, 9.893, 6.523], [4.222, 6.203, 15.098], [4.14, 3.176, 11.48], [10.248, 9.405, 10.902], [0.985, 2.749, 5.304], [1.237, 5.369, 5.431], [7.839, 1.932, 10.301], [6.233, 7.219, 6.05], [6.572, 4.59, 5.99], [0.334, 4.105, 6.001], [9.079, 6.647, 17.659], [6.616, 4.684, 15.362], [2.031, 8.155, 21.692], [0.268, 3.222, 23.507], [3.78, 7.041, 21.979], [5.525, 5.635, 21.493], [0.287, 1.503, 19.821], [3.73, 1.493, 19.956], [7.284, 0.415, 23.444], [5.434, 10.446, 19.42], [3.776, 3.226, 23.506], [0.274, 0.413, 23.45], [3.773, 1.79, 21.981], [0.535, 5.127, 14.324], [0.28, 7.039, 21.986], [9.041, 5.388, 19.333], [7.271, 3.224, 23.503], [4.952, 2.023, 14.013], [2.09, 1.424, 17.906], [7.238, 9.45, 19.566], [3.174, 0.296, 15.572], [9.022, 4.374, 23.08], [9.079, 1.492, 17.909], [5.52, 5.407, 19.408], [2.018, 0.378, 21.496], [9.044, 0.083, 19.33], [1.602, 6.478, 17.619], [7.385, 2.775, 18.089], [2.022, 4.373, 23.081], [2.112, 0.078, 19.456], [5.523, 2.906, 21.686], [0.246, 7.989, 17.982], [3.772, 5.665, 23.447], [0.27, 1.788, 21.978], [3.786, 8.474, 23.507], [7.339, 8.027, 18.057], [0.264, 6.844, 19.794], [5.525, 4.375, 23.075], [7.279, 8.474, 23.505], [5.53, 8.158, 21.684], [5.351, 0.317, 16.111], [9.016, 4.002, 17.586], [9.023, 5.634, 21.5], [2.092, 5.554, 19.422], [9.02, 9.176, 17.782], [9.033, 9.626, 23.076], [9.033, 8.156, 21.692], [7.361, 4.254, 19.552], [3.857, 4.244, 19.82], [7.215, 1.511, 19.699], [0.284, 8.471, 23.513], [5.761, 6.563, 17.742], [3.819, 2.837, 18.433], [0.225, 2.787, 18.155], [7.275, 1.79, 21.974], [5.532, 9.623, 23.076], [7.331, 6.807, 19.776], [3.721, 9.478, 19.352], [5.527, 0.382, 21.493], [7.271, 5.667, 23.453], [7.279, 7.041, 21.98], [3.776, 0.415, 23.449], [2.021, 2.902, 21.695], [9.028, 0.381, 21.489], [2.016, 5.63, 21.497], [0.42, 9.473, 19.381], [5.929, 9.44, 17.352], [3.766, 6.687, 19.835], [6.645, 1.922, 16.164], [0.274, 5.663, 23.458], [2.031, 9.624, 23.081], [5.543, 3.841, 17.925], [9.022, 2.908, 21.687], [10.13, 7.608, 14.88], [3.773, 3.015, 16.202], [3.419, 2.51, 12.928], [5.835, 6.241, 15.956], [6.168, 0.819, 13.107], [7.23, 7.511, 15.856], [2.231, 4.957, 15.994], [0.201, 4.266, 19.557], [8.975, 5.722, 15.294], [4.918, 0.178, 12.001], [0.079, 8.574, 12.274], [5.027, 1.214, 17.909], [5.532, 3.212, 15.395], [2.134, 3.975, 18.068], [0.819, 2.869, 16.104], [2.268, 1.821, 16.069], [9.746, 0.383, 11.294], [7.769, 1.537, 12.833], [7.422, 8.566, 14.331], [6.168, 9.954, 14.453]]}, "notes_on_the_results": {"known_limit": "Where our DFT code holds a lanthanide's 4f shell in the core, it uses pslibrary's PAW files with an added f projector. That projector was set by agreement with VASP, so a repeat in VASP isn't wholly independent. "}, "run_times": ["melt and quench of 2 cells with the learned potential PET-MAD, 64 runs (164 atoms): 2,640 to 5,559 s each on 4 vCPUs (AMD EPYC, Intel Xeon).", "r²SCAN relaxation in our DFT code, 128 runs (164 atoms): 117 to 1,167 s each on 16 vCPUs (AMD EPYC, Intel Xeon).", "HSE06 single point in our DFT code, 4 runs (164 atoms): 481 to 775 s each on 16 vCPUs (AMD EPYC, Intel Xeon)."]}